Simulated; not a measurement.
{"formula": "AuSbO4", "space_group": "Cc", "property": "spin–orbit splittings at the band edges", "method": {"name": "r²SCAN with spin–orbit coupling", "program": "dft", "known_error": "In our tests on 11 semiconductors with no atom heavier than tellurium, r²SCAN's split-off energies were typically 5% under the measured ones (in Carrier and Wei, arXiv:cond-mat/0403409), while its gaps are usually too narrow, and its spin splittings have had only one test against measurement (Sakano et al., arXiv:1205.3005)."}, "notes": ["The bands, and so the gap, were made self-consistent with spin–orbit coupling, with no atom moved.", "Coordinates of k are in the reciprocal axes of the conventional cell.", "The remaining notes are on the crystal's structure and ground state.", "With spin–orbit coupling a gap in r²SCAN is usually too narrow, so it needn't be nearer the real one than the gap without."], "caution": "Some of these results are doubtful; see the notes after them.", "structure": {"cell": {"a": 6.79, "b": 8.841, "c": 5.526, "beta": 118.63}, "sites": [["Au", "4a", 0, 0.1133, 0], ["Sb", "4a", 0.022, 0.3668, 0.5155], ["O", "4a", 0.1416, 0.2375, 0.3344], ["O", "4a", 0.192, 0.2169, 0.8453], ["O", "4a", 0.3258, 0.4813, 0.6613], ["O", "4a", 0.4198, 0.0227, 0.2314]], "relaxed_in": "r²SCAN", "starting_structure": "a calculated one from the Alexandria database"}, "values": {"r²SCAN_gap_without_the_coupling_eV": 0.94, "r²SCAN_gap_with_the_coupling_eV": 0.81, "valence_top_at": "near k = (0.03, 0.58, −0.14)", "conduction_bottom_at": "Γ", "valence_spin_splitting_meV": 150, "conduction_spin_splitting_meV": 0, "conduction_spin_splitting_coefficient_α_eV_Å": 0.15}, "ground_state": {"method": "r²SCAN", "program": "dft", "energy_above_hull_meV_per_atom": 78, "magnetic_order": "none"}, "notes_on_the_results": {"notes": ["r²SCAN's gap with the coupling, 0.81 eV, is well under HSE06's with spin–orbit coupling, 1.72, which can make the spin splittings many times too large.", "Without the coupling, neither edge is a threefold level that lies clear of the other bands, so no split-off energy is given.", "Spins at the valence edge: the band's two branches lie 151 meV apart. The edge is a valley away from the k-points at which time reversal makes them meet, so it has no linear coefficient. Of such points the band comes nearest to the edge at the zone-boundary point k = (0, 1, 0), 147 meV lower, near which its branches part by 2αk, with α of 0.49 eV Å along [0 1 0], 0.30 roughly along [1 0 1], and next to nothing at right angles to both.", "Spins at the conduction edge: the band's two branches lie within 1 meV of each other. Near Γ they part by 2αk, with a linear coefficient α of 0.15 eV Å along [1 0 −2], under 0.05 along [0 1 0], and next to nothing at right angles to both. The spins keep mostly to one axis, along [0 1 0]. Their component along it makes up 91% of their squared length, with each direction of k weighted by its splitting squared. Rashba's pattern makes up 35% of the spins' squared length, with the same weights.", "The remaining notes are on the crystal's structure and ground state.", "Another structure of this formula, one from Alexandria in space group Cmmm, lies 35 meV per atom below the crystal.", "In our tests on compounds of Rh, Ir, Pd, Pt or Au with oxygen or a halogen, so narrow a gap in r²SCAN was typically 45 to 65% narrower than HSE06's, which may itself be too wide."]}, "run_times": {"this_property": ["r²SCAN+SOC single point with band energies (12 atoms, 96 k-points, with a search for the band edges over many further k-points): 37 s on 16 vCPUs (Intel Xeon)."]}}